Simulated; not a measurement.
{"kind": "a ferroelectric domain wall's energy and its barrier to moving", "material": "AlN", "phase": "wurtzite (P6₃mc), whose non-polar parent has flat hexagonal layers. That phase is assumed, and needn't be the stable one, nor switch in practice", "condition": "a bulk crystal strained across its polar axis, by −4% in both directions, with c relaxed, as in a film", "wall": "180° wall on (11-20), the armchair inversion boundary", "method": "Plane-wave PAW DFT at 0 K, with no applied field and no zero-point energy, in our DFT code, whose builds are named with the runs below. The main method is r²SCAN+rVV10, on whose forces the structures were relaxed. The periodic cell has 60 sites and two walls, and is 22 Å long. Its first two vectors are the single domain's, and its third was free, under that domain's own stress, so that the energies are enthalpies. The two domains were joined at a plane and relaxed, from 3 starts. The learned potential PET-MAD then relaxed 15 shaken or shifted copies of one wall, and found no other low form that passed our tests. The step is a climbing elastic band of 7 images, on which one wall moves by 1.49 Å to its next like place, everywhere at once. PET-MAD relaxed 4 starting paths, and DFT 1 of them, with steps that the potential proposed. All that was done again in r²SCAN and PBEsol, each from its own relaxed crystal. The values in LDA and HSE06 are single points on the main method's structures, stretched to each one's own lattice, which tend to agree better than separate relaxations would. Our DFT code's energies are on a 4×4×1 k-mesh through Γ, where the relaxations had it shifted, at a cutoff of 540 eV (510 in HSE06). Its search for lower electronic states was on for each of those points, which were closed shells, without spin. A real wall moves far more easily, by small nuclei and with the help of heat.", "numerical_checks": "In a few early wurtzites and PbTiO₃, VASP's wall energies and barriers on the same structures lay within 3% of these. In 19 walls a search three times as wide changed no energy by over 0.1%, and lowered no barrier by over 3.4 mJ/m² (7%). In short cells of 17 wurtzites and PbTiO₃ the RPA's wall energies lay 3 to 14% over r²SCAN's, and its barriers within 9%. In AgI, CuI and CuBr its energies were 25 to 290% higher, and its barriers up to 41%. In nine fluorites its energies lay within 3%, but for the Pbca wall's, which were about 10 mJ/m² (35 to 71%) lower, and its barriers were up to 54% higher. In longer cells GaN's values moved by under 1%, and the energy and barrier of PbTiO₃'s 90° wall by 1.5 and 11%.", "series": ["The 180° wall on (11-20), the armchair inversion boundary, in bulk AlN that is strained across its polar axis, changing the biaxial strain"], "lab_check": "No measured barrier or binding energy was found, nor any directly measured wall energy, so those are unchecked. The main method met five of six marks on walls' structure and gap, which were set beforehand. At GaN's (10-10) wall one domain's Ga layers lie 7.5 pm along c from the other's N layers, against a measured 8 ± 1 (7% less), and the wall expands by 4.7 pm, against 0 ± 4, which is the miss (1.7% of the planes' spacing; Labat et al., doi:10.1021/acsnano.5b03857). That plane is lower than (11-20), as is seen. The gap there is unchanged within 0.4%, where luminescence suggests a fall of 0.55% (arXiv:1607.04036). That met its mark only barely, so small changes of a gap shouldn't be trusted. In GaN with 31% Sc, the steps between facing columns are 2% larger for the metals, and 15% smaller for N, than those imaged in a film that its authors modelled at that share (arXiv:2312.08645).", "wall_energy_mJ_per_m2": {"r²SCAN+rVV10": 360.1, "r²SCAN": 340.9, "PBEsol": 357.9, "LDA": 376.4, "HSE06": 347.8}, "barrier_to_one_step_mJ_per_m2": {"r²SCAN+rVV10": 461.1, "r²SCAN": 458.1, "PBEsol": 428.5, "LDA": 453.0, "HSE06": 455.5}, "agreement": "The methods agree on the sign of the wall's energy, and span 9% of the largest value. The methods agree on the sign of the barrier, and span 7% of the largest value.", "frame": "The wall lies in the xy plane, with the domain A above it and B below, and a step moves it upwards, so that B grows. From the non-polar parent, A's cations are shifted against its anions towards +x, and B's towards −x, and at a 90° wall both towards +z as well. A row is a line of atoms along x.", "in_r²SCAN+rVV10": {"single_domain": {"lattice_Å": {"a": 2.98, "c": 5.075}, "tensile_stress_GPa": {"a": -22.9, "c": 0.0}, "change_of_polarisation_as_the_wall_passes_by_Berry_phases_µC_per_cm2": 310.0}, "expansion_across_the_wall_pm": 3, "offset_of_A's_cation_lattice_from_B's_along_x_and_y_pm": [75, 0], "rows_across_the_wall": {"columns": "element, height above the wall (Å), shift along x (Å) from the middle of its three anions in the basal plane and the two along c", "rows": ["Al -5.2 -0.655", "Al -5.2 -0.655", "Al -3.7 -0.657", "Al -3.7 -0.657", "Al -2.2 -0.664", "Al -2.2 -0.664", "Al -0.7 -0.540", "Al -0.7 -0.540", "Al 0.7 0.540", "Al 0.7 0.540", "Al 2.2 0.665", "Al 2.2 0.665", "Al 3.7 0.657", "Al 3.7 0.657", "Al 5.2 0.655", "Al 5.2 0.655"]}, "bonds_and_charges": {"about": "An ion's neighbours are the counter-ions within 1.27 times the mean of its three shortest bonds.", "in_a_domain": {"Al": {"ions_by_number_of_neighbours": {"4": 2}, "shortest_mean_longest_bond_Å": [1.841, 1.851, 1.882], "least_and_most_Bader_charge": [2.5, 2.5]}, "N": {"least_and_most_Bader_charge": [-2.5, -2.5]}}, "within_2.9_Å_of_the_wall": {"Al": {"ions_by_number_of_neighbours": {"4": 8}, "shortest_mean_longest_bond_Å": [1.803, 1.84, 1.888], "least_and_most_Bader_charge": [2.51, 2.51]}, "N": {"least_and_most_Bader_charge": [-2.51, -2.51]}}, "the_same_at_the_top_of_the_step": {"Al": {"ions_by_number_of_neighbours": {"3": 1, "4": 7}, "shortest_mean_longest_bond_Å": [1.787, 1.835, 1.942], "least_and_most_Bader_charge": [2.49, 2.51]}, "N": {"least_and_most_Bader_charge": [-2.52, -2.48]}}}, "step": {"wall's_area_in_the_cell_Å2": 26.2, "images'_energies_meV": [0, 198, 631, 754, 602, 754, 498, 104, 0], "share_of_the_step's_dipole_by_formal_charges": [0.0, 0.09, 0.22, 0.32, 0.53, 0.68, 0.83, 0.94, 1.0], "furthest_move": "Al, by 0.74 Å", "order": "The cell's 2 moving rows go one after another.", "field_that_would_tilt_every_image_below_the_start_to_first_order_MV_per_cm": 38.0}}, "in_r²SCAN": {"lattice_Å": {"a": 2.983, "c": 5.08}, "tensile_stress_GPa": {"a": -22.9, "c": 0.0}, "change_of_polarisation_as_the_wall_passes_by_Berry_phases_µC_per_cm2": 309.0}, "in_PBEsol": {"lattice_Å": {"a": 2.988, "c": 5.093}, "tensile_stress_GPa": {"a": -21.1, "c": 0.0}, "change_of_polarisation_as_the_wall_passes_by_Berry_phases_µC_per_cm2": 308.6}, "band_edges": {"about": "On the k-mesh, with the potentials lined up in the middles of the domains.", "r²SCAN+rVV10": {"gap_of_a_single_domain_eV": 5.34, "gap_of_the_cell_with_walls_eV": 5.409, "shifts_of_its_valence_and_conduction_edges_eV": [-0.06, 0.01]}, "HSE06": {"gap_of_a_single_domain_eV": 6.055, "gap_of_the_cell_with_walls_eV": 6.178, "shifts_of_its_valence_and_conduction_edges_eV": [-0.06, 0.06]}}, "structure_in_r²SCAN+rVV10": {"about": "The atoms within 5.5 Å of the plane where the domains were joined, in Å.", "cell": [[5.075, 0.0, 0.0], [0.0, 5.161, 0.0], [-0.001, 2.58, 22.405]], "atoms": ["Al -0.458 4.214 -5.226", "Al 2.079 0.776 -5.226", "N 0.197 0.774 -5.226", "N 2.734 4.217 -5.226", "Al -0.459 1.634 -3.737", "Al 2.079 3.356 -3.737", "N 0.196 3.355 -3.735", "N 2.734 1.635 -3.735", "Al -0.464 4.218 -2.243", "Al 2.074 0.773 -2.243", "N 0.204 0.768 -2.248", "N 2.742 4.223 -2.248", "Al -0.455 1.658 -0.793", "Al 2.082 3.333 -0.793", "N 0.195 3.339 -0.789", "N 2.732 1.651 -0.789", "Al 0.287 4.238 0.798", "Al 2.825 0.753 0.798", "N -0.363 0.759 0.795", "N 2.175 4.231 0.795", "Al 0.295 1.638 2.249", "Al 2.833 3.353 2.249", "N -0.372 3.348 2.253", "N 2.165 1.642 2.253", "Al 0.290 4.215 3.743", "Al 2.827 0.775 3.743", "N -0.365 0.775 3.741", "N 2.172 4.215 3.741", "Al 0.289 1.634 5.231", "Al 2.826 3.356 5.231", "N -0.367 3.354 5.231", "N 2.171 1.636 5.231"]}, "run_times": ["r²SCAN+rVV10 relaxation of the unit cell in our DFT code, with starts or steps proposed by the learned potential PET-MAD, and its Berry phases, 2 runs (4 atoms): 26 to 31 s each on 8 vCPUs (AMD EPYC).", "r²SCAN+rVV10 relaxations and elastic bands of a clean wall in our DFT code, with starts or steps proposed by the learned potential PET-MAD (60 atoms): 366 s on 8 vCPUs (AMD EPYC).", "r²SCAN+rVV10 single points in our DFT code, with a search for lower electronic states (60 atoms): 49 s on 8 vCPUs (AMD EPYC).", "LDA relaxation of the unit cell in our DFT code, with starts or steps proposed by the learned potential PET-MAD, and its Berry phases, 2 runs (4 atoms): 17 to 21 s each on 8 vCPUs (AMD EPYC).", "LDA single points in our DFT code, with a search for lower electronic states (60 atoms): 21 s on 8 vCPUs (AMD EPYC).", "HSE06 relaxation of the unit cell in our DFT code, with starts or steps proposed by the learned potential PET-MAD, 2 runs (4 atoms): 19 to 24 s each on 8 vCPUs (AMD EPYC).", "HSE06 single points in our DFT code, with a search for lower electronic states (60 atoms): 28 s on one H200.", "r²SCAN relaxation of the unit cell in our DFT code, with starts or steps proposed by the learned potential PET-MAD, and its Berry phases, 2 runs (4 atoms): 22 to 45 s each on 8 vCPUs (AMD EPYC).", "r²SCAN relaxations and elastic bands of a clean wall in our DFT code, with starts or steps proposed by the learned potential PET-MAD (60 atoms): 592 s on 8 vCPUs (AMD EPYC).", "r²SCAN single points in our DFT code, with a search for lower electronic states (60 atoms): 36 s on 8 vCPUs (AMD EPYC).", "PBEsol relaxation of the unit cell in our DFT code, with starts or steps proposed by the learned potential PET-MAD, and its Berry phases, 2 runs (4 atoms): 20 to 46 s each on 8 vCPUs (AMD EPYC).", "PBEsol relaxations and elastic bands of a clean wall in our DFT code, with starts or steps proposed by the learned potential PET-MAD (60 atoms): 381 s on 8 vCPUs (AMD EPYC).", "PBEsol single points in our DFT code, with a search for lower electronic states (60 atoms): 25 s on 8 vCPUs (AMD EPYC)."]}